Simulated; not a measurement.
{"formula": "HgZn2Te3", "space_group": "Cc", "property": "point defect", "of": {"defect": "La on Hg's site"}, "method": {"name": "HSE06 supercell at one k-point, with the atoms held where r²SCAN+rVV10 left them after a search in PBEsol, and corrected for its size", "program": "VASP 6.6.1, with our DFT code for the band gap and the permittivities, and pydefect 0.10.1 for the correction"}, "notes": ["Charges from +1 to −1 were calculated, in a supercell of 48 atoms whose images lie 11.6 Å apart. There, at one mean-value k-point, away from Γ, VASP relaxed twelve defect structures with PBEsol, and then, with r²SCAN+rVV10, the best at each charge that the defect held. A relaxation stops, often at its first step in the second functional, once it is predicted to gain under 4 meV more in the first or 8 meV in the second, and that gain is counted. One that runs out of steps may have up to 50 meV left. The size correction (after Kumagai and Oba) uses a static permittivity of 13.3 to 13.6 by axis.", "Where La has a partly filled d or f shell, its levels are less sure, since its structures and spins come from semilocal functionals, and a hybrid too can misplace such a shell.", "Only the nearest neighbours are listed, so longer bonds may be left out.", "The remaining notes are on the crystal's structure and ground state.", "Without spin–orbit coupling, a narrow gap in r²SCAN+rVV10 of a compound of Sb, Te, Hg or Tl can be too wide as well as too narrow.", "With spin–orbit coupling a gap in r²SCAN+rVV10 is usually too narrow, so it needn't be nearer the real one than the gap without."], "caution": "Some of these results are doubtful; see the notes after them.", "structure": {"cell": {"a": 7.609, "b": 13.22, "c": 7.603, "beta": 109.23}, "sites": [["Hg", "4a", 0, 0.0868, 0], ["Zn", "4a", 0.0021, 0.2538, 0.5027], ["Zn", "4a", 0.0018, 0.417, 0.0013], ["Te", "4a", 0.1088, 0.418, 0.3689], ["Te", "4a", 0.1344, 0.2604, 0.871], ["Te", "4a", 0.1372, 0.0925, 0.3911]], "relaxed_in": "r²SCAN+rVV10", "starting_structure": "a calculated one from the Alexandria database"}, "values": {"host_band_gap_eV": 1.44, "stable_charges": [1, 0], "further_charges_may_be_stable": true, "transition_levels": [{"charges": "+1/0", "above_valence_band_eV": null, "below_conduction_band_eV": null}]}, "ground_state": {"method": "r²SCAN+rVV10", "program": "our DFT code", "energy_above_hull_meV_per_atom": 4, "magnetic_order": "none"}, "notes_on_the_results": {"notes": ["VASP then ran HSE06 on three of the defect's structures and on the perfect cell, with the atoms held. Those are the states that were stable in r²SCAN or might become so, with any other spin that lay lowest in PBEsol but that neither of the two could hold, and the hybrid hasn't tested any other charge. The valence-band top is the perfect cell's highest level, moved by r²SCAN's step from its k-point to the true top, and the gap of 1.4 eV is HSE06's by our DFT code. These values leave out spin–orbit coupling, which narrows the ground state's gap by 0.26 eV.", "As the Fermi level rises through the gap, the defect's charge goes from +1 to 0. (+1/0) isn't settled: at a charge of 0, the search for a trapped electron found only one that has at most a quarter of its orbital on any one atom, and whose depth this method can't give. It isn't known whether the defect can turn negative.", "Counting from the valence-band top, the study from r²SCAN+rVV10's energies, in the same gap, has (+1/−1) at 1.32 eV.", "At a charge of +1, it has 6 Te at 3.07 to 3.52 Å, 2 Zn at 3.28 Å and 1 Hg at 3.34 Å, where Hg had 4 Te at 2.81 Å (of which 1 Te is now 4.29 Å away), and lies 1.9 Å off the site.", "These further numbers aren't settled. By HSE06's own states, at +1, 0 and −1, (+1/0) lies 0.07 eV inside the conduction band."], "on_the_method": {"known_error": "Twenty donors' levels were 0.13 eV from measured ones on average, but the eight deeper than 0.1 eV were 0.3 off and the worst 1.2."}}, "run_times": {"this_property": ["Our DFT code, r²SCAN single point, 2 runs (12 atoms): 9 s (3×3×3 k-mesh) and 48 s (5×5×5 k-mesh) on 4 vCPUs.", "Our DFT code, r²SCAN single point with band energies (12 atoms, 4×4×4 k-mesh, bands at 94 k-points): 43 s on 4 vCPUs (Intel Xeon 6975P-C).", "Our DFT code, r²SCAN single point with band energies (12 atoms, 4×4×4 k-mesh, bands at 5 k-points): 3 s on one H100 GPU.", "Our DFT code, HSE06 single point (12 atoms, 36 k-points): 3.5 min on 16 vCPUs (Intel Xeon).", "Our DFT code, r²SCAN single point with band energies (12 atoms, 4×4×4 k-mesh, bands at 4 k-points): 14 s on 4 vCPUs (AMD EPYC 9R45).", "Our DFT code, r²SCAN DFPT Γ-point phonons, permittivity and Born charges with their ground state (12 atoms, 4×4×4 k-mesh, further k-points of its own for the field's response): 18 min on 4 vCPUs (Intel Xeon 6975P-C).", "pydefect, finite-size charge corrections, 16 runs: 2 to 4 s each on 4 vCPUs (AMD EPYC), summing to 38 s.", "Its runs, timed or not, include those on the perfect crystal, and the semilocal search for the defect's structures."]}}